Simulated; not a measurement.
{"step": "AlH3F* → AlH2F* + H*", "face": "D0₂₃-ZrAl₃(110)", "about": "Part of a network of reactions for the thermal atomic layer deposition of ZrAl3 on itself. The slab was cut from the crystal at rev-vdW-DF2's lattice (a = 4.007, c = 17.296 Å), and is 8.6 Å thick, with its lowest 57% of atoms held and Al outermost. In rev-vdW-DF2 it had the lowest surface energy of 26 endings of 5 low-index faces that aren't polar, each in its smallest cell, at chemical potentials midway between those of the film's equilibria with its two neighbouring solids. In rev-vdW-DF2's tests of this slab with Cl, CO and an adatom, a finer k-mesh than the energies' moved an energy of adsorption by up to 0.03 eV (1.9%), a wider cell (where the site was the same) by 0.01 eV (0.7%), and more held layers by 0.05 eV (3.6%), where the percentages are of those energies' mean size. The film is taken to be this form of the crystal, though it may grow in another, or be amorphous.", "method": "Plane-wave PAW DFT in our DFT code. rev-vdW-DF2 made the structures and vibrations, from starts that learned potentials proposed, and r²SCAN+rVV10, optB88-vdW and RPBE are single points on those structures. optB88-vdW is close kin to rev-vdW-DF2, so their agreement shows little, and RPBE has no dispersion, so it binds large fragments too weakly. A star marks what is adsorbed. Each fragment is alone in its cell on a clean face, where a film that grows is crowded and rough. Energies are electronic, with no zero-point energy unless they say so. The slab is Al66Zr18, with its lowest 48 atoms held, in a cell of 1.47 nm² by 25 Å, with a dipole correction. Its k-mesh is 2×2 shifted for structures and 3×3 shifted for energies, which are extrapolated from a Gaussian smearing of 0.2 eV. Each energy had a search for lower electronic states. rev-vdW-DF2's also tested for a magnet, and the other methods have spin only where it found one. Wavenumbers are with the slab held still, so by the reduced mass the stretch of a bond to one of its atoms is too low, by up to about half where that atom is much the lighter. Reactants and products are each at their lowest found, and apart, from runs that aren't among those timed here. Atoms count as bonded within 1.22 times the sum of their covalent radii plus 0.1 Å, and hollows of different stacking aren't told apart.", "search": "The learned potential PET-MAD began 18 scans and 40 guesses with the bonds half made, and refined the lowest, which it also tried at 24 other places. Another learned potential climbed from 32 copies of the lowest tops. DFT tried 3 of the lowest paths, and a lower one may exist. Moves between sites and conformers are taken to be faster than the step. One calculator jumped between all these structures, which is the likely cause of any warning on its trajectory's energy.", "known_errors": ["Against 15 barriers of small molecules on Ru, Rh, Ir and NiAl, derived from measurements (three are those of functionals that match molecular beams, one of them RPBE), the mean absolute error was 0.41 eV (46% of the mean size) in rev-vdW-DF2, 0.50 (55%) in r²SCAN+rVV10, 0.35 (39%) in optB88-vdW and 0.16 (18%) in RPBE. On average rev-vdW-DF2 put the 7 from the gas 0.56 eV (77%) too low, the 5 splittings on the surface 0.29 eV (31%) too low and the 3 recombinations 0.28 eV (22%) too high. In rev-vdW-DF2, 29 differences between them of over 0.2 eV (0.87 on average) were 58% off, and 86% had the right sign. So rev-vdW-DF2 missed our pass mark (0.2 eV and 25%, with differences under 50% off and 85% right in sign). RPBE met it. Trends between faces are barely tested. No measured case had a halogen, a precursor or a large ligand, or was on Mo or a silicide.", "In all 26 whole reactions that were checked against tabulated enthalpies (of metal halides, carbonyls and RuO₄), all four methods put the way from the gaseous precursor to the film too far uphill, by a mean 1.6 to 1.9 eV a molecule (47% to 57% of the mean size). Their spread doesn't show this error, and how it's shared among the steps is unknown.", "A random 162 steps were searched again on PET-MAD alone, about three times as hard and from another seed. In rev-vdW-DF2 its top was over 0.1 eV lower (about 14% of a typical barrier) in 24, and that much higher in 11. Only 10 of the lower ones were converged saddles that lead to the products, and those were at most 0.5 eV lower.", "As a test of the program alone, VASP made r²SCAN+rVV10 single points on the same structures for 1099 steps of smaller fragments without spin. Its barriers differed from our DFT code's by a mean 0.004 eV (0.6% of their mean size), and by at most 0.03."], "outcome": "The top is a saddle that was converged on DFT's forces, with a negative curvature along its mode. DFT relaxations from its two sides gave the structures before and after it. Those could stop at 0.05 eV/Å, so either may be a shelf and no true minimum. The saddle's mode hardly changes the reacting Al–H distance, so it's mainly another motion, such as a turn, a slide or an approach to the slab.", "top_above_the_reactants_eV": {"rev-vdW-DF2": 0.09, "r²SCAN+rVV10": 0.07, "optB88-vdW": 0.09, "RPBE": 0.03, "range": "0.06 eV, of values near zero (0.02 eV without RPBE)"}, "reaction_energy_eV": {"rev-vdW-DF2": -0.28, "r²SCAN+rVV10": -0.32, "optB88-vdW": -0.26, "RPBE": -0.35, "range": "0.09 eV, 30% of their mean size (0.06 eV without RPBE)", "signs": "agree"}, "rates": {"about": "By transition-state theory, at kT/h over the highest in free energy of the top and the two sides, with no tunnelling, diffusion or count of equivalent paths. Where two fragments meet, a constant is per site, and is to be multiplied by both coverages. The adsorbate's atoms vibrate harmonically on a rigid slab, with imaginary modes and those under 50 cm⁻¹ raised to that, which understates the entropy of what is loosely bound.", "°C": [200, 300, 400], "forward": {"rev-vdW-DF2_zero_point_change_to_the_top_eV": -0.04, "rev-vdW-DF2_prefactor_over_the_top_at_300_°C_per_s": "4.7e+12", "log10_rate_constant_per_s": {"rev-vdW-DF2": [12.2, 12.3, 12.4], "r²SCAN+rVV10": [12.3, 12.4, 12.5], "optB88-vdW": [12.2, 12.3, 12.4], "RPBE": [12.8, 12.8, 12.8], "range": [0.6, 0.5, 0.4], "range_without_RPBE": [0.1, 0.1, 0.1]}}, "backward": {"rev-vdW-DF2_zero_point_change_to_the_top_eV": -0.01, "rev-vdW-DF2_prefactor_over_the_top_at_300_°C_per_s": "4.0e+12", "log10_rate_constant_per_s": {"rev-vdW-DF2": [8.8, 9.5, 10.0], "r²SCAN+rVV10": [8.5, 9.3, 9.8], "optB88-vdW": [9.0, 9.6, 10.1], "RPBE": [8.7, 9.4, 9.9], "range": [0.5, 0.3, 0.3], "range_without_RPBE": [0.5, 0.3, 0.3]}}}, "in_rev-vdW-DF2": {"apart": {"AlH3F*": "Al to 2 Al and 1 Zr; F to 1 Al; H to 1 Al; H to 1 Al and 1 Zr", "AlH2F*": "Al to 3 Al and 1 Zr; F to 1 Al; H to 1 Al", "H*": "H to 2 Al"}, "along_the_path": {"before": {"eV_against_the_top_on_the_structures_mesh": -0.1, "parting_Al1–H5_Å": 1.8, "bonded": "Al to 4 Al and 1 Zr; F to 1 Al; H to 1 Al (×3)"}, "top": {"eV_against_the_top_on_the_structures_mesh": 0.0, "parting_Al1–H5_Å": 1.91, "bonded": "Al to 4 Al and 1 Zr; F to 1 Al; H to 1 Al (×2)"}, "after": {"eV_against_the_top_on_the_structures_mesh": -0.08, "parting_Al1–H5_Å": 2.26, "bonded": "Al to 3 Al and 1 Zr; F to 1 Al; H to 1 Al (×2)"}}, "at_the_top": {"bonds_to_the_slab_Å": {"Al1–Al(s)": [2.77, 2.78, 2.94, 2.95], "Al1–Zr(s)": [2.9], "F2–Al(s)": [1.84], "H4–Al(s)": [1.81], "H5–Al(s)": [1.7]}, "own_bonds_Å": {"Al1–F2": 1.95, "Al1–H3": 1.64, "Al1–H4": 1.8, "Al1–H5": 1.91}, "bader_charge_e": -1.66, "bader_charges_e": {"Al1": 1.62, "F2": -0.96, "H3": -0.71, "H4": -0.81, "H5": -0.8}, "work_function_eV": {"clean": 4.21, "with_it": 4.48}, "d_band_centre_of_the_bonded_atoms_when_clean_eV": 1.24, "largest_move_of_a_slab_atom_Å": 0.2, "wavenumbers_cm-1": "225i 141 163 236 253 300 390 550 662 745 840 1007 1154 1404 1628", "structure_Å": "Al1 0.00 0.00 1.30; F2 0.02 -1.93 1.55; H3 1.49 0.09 1.99; H4 -1.74 0.06 1.76; H5 -0.21 1.87 1.66; Zr(s) -0.10 0.03 -1.60; Al(s) -0.56 2.44 0.10; Al(s) -2.48 0.40 0.14; Al(s) 2.45 -0.45 -0.27; Al(s) 0.40 -2.54 -0.15"}}, "run_times": ["a search for a fragment's poses with the learned potential PET-MAD (89 atoms): 285 s on 16 vCPUs (Intel Xeon).", "a search for a step's saddles with the learned potential PET-MAD (89 atoms): 493 s on 16 vCPUs (AMD EPYC).", "rev-vdW-DF2 search for a saddle and its ends in our DFT code, with the learned potential PET-MAD choosing the steps, 2 runs (89 atoms): 223 to 584 s each on 16 vCPUs (AMD EPYC).", "rev-vdW-DF2 relaxation of a slab in our DFT code (84 atoms): 34 s on 16 vCPUs (Intel Xeon).", "rev-vdW-DF2 single point on a slab in our DFT code, with a search for lower electronic states, 3 runs (84 to 89 atoms): 63 to 272 s each on 16 vCPUs (AMD EPYC, Intel Xeon).", "r²SCAN+rVV10 single point on a slab in our DFT code, with a search for lower electronic states, 2 runs (84 to 89 atoms): 99 to 180 s each on 16 vCPUs (AMD EPYC, Intel Xeon).", "optB88-vdW single point on a slab in our DFT code, with a search for lower electronic states, 2 runs (84 to 89 atoms): 56 to 84 s each on 16 vCPUs (AMD EPYC).", "RPBE single point on a slab in our DFT code, with a search for lower electronic states, 2 runs (84 to 89 atoms): 31 to 56 s each on 16 vCPUs (AMD EPYC, Intel Xeon).", "searches for saddles and their ends with a learned potential, and not DFT (89 atoms): 20 s on one shared H100.", "rev-vdW-DF2 force constants of an adsorbate by finite differences in our DFT code (89 atoms): 635 s on 16 vCPUs (Intel Xeon)."]}